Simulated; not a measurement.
{"formula": "Ca3MnO4", "space_group": "Pmmm", "property": "magnetocrystalline anisotropy and orbital moments", "method": {"name": "r²SCAN with spin–orbit coupling, in the projected form, by second variation", "program": "dft", "known_error": "On insulators with first-row d³ or high-spin d⁵ ions in our tests, it missed the measured anisotropy by up to 0.35 meV per magnetic atom. On eight of those in the DFT code, second variation missed by up to 0.13 meV, which was half of that crystal's measured value, and gave the wrong sign for one with a tiny anisotropy. r²SCAN has no unique form for spins that can tilt. On 60 random magnets with small cells, in the DFT code but with older PAW data and coarser k-meshes, the spin–orbit part in its multicollinear form, which we trust less, differed from the projected form's by a median of 21%, and had the other sign for 6. In the projected form, second variation came within 10% of self-consistent runs for 56 of the 58 of those that had both."}, "notes": ["Spin–orbit coupling is added to the collinear state by second variation. In r²SCAN the spin moments within atomic spheres are Mn ±4.29 μB. This calculation leaves out the U, so its moments and gap differ from the ground state's. Without spin–orbit coupling, and on a rough k-mesh, the gap is about 2.9 eV.", "The anisotropy is for 0 K, and includes the dipolar energy. We haven't tested the orbital moments against measurements.", "The remaining notes are on the crystal's structure and ground state.", "In our tests on oxides of divalent Mn or Ni, the gap in r²SCAN with a U was mostly too narrow, by up to 1.8 eV.", "r²SCAN+U can choose the wrong magnetic order, or give one to a crystal that really has none."], "caution": "Some of these results are doubtful; see the notes after them.", "values": {"anisotropy_constant_MJ_per_m3": 0.041, "anisotropy_energy_meV_per_magnetic_atom": 0.027, "easy_axis": "c", "hard_axis": "a", "direction_is_clear_of_the_known_error": false, "orbital_moments_μB": {"spins along c": {"Mn": 0.003}, "spins along b": {"Mn": 0.002}}}, "structure": {"cell": {"a": 3.324, "b": 4.726, "c": 6.64}, "sites": [["Ca", "1a", 0, 0, 0], ["Ca", "2t", 0.5, 0.5, 0.2563], ["Mn", "1c", 0, 0, 0.5], ["O", "1e", 0, 0.5, 0], ["O", "1g", 0, 0.5, 0.5], ["O", "2s", 0.5, 0, 0.2617]], "relaxed_in": "r²SCAN+U (U = 1.7 eV on Mn)", "starting_structure": "a calculated one from the Open Quantum Materials Database"}, "ground_state": {"method": "r²SCAN+U", "program": "dft", "energy_above_hull_meV_per_atom": 21, "magnetic_order": "antiferromagnetic"}, "notes_on_the_results": {"notes": ["In the calculated order, spins are opposed in all of the Mn–Mn pairs at 3.32 Å and in all at 4.73 Å. The real crystal's pattern can be another.", "The easiest direction comes out as c. Spins along b cost 0.0269 meV per magnetic atom more, and along a, the hardest, 0.0686. The barrier between the first two is K = 0.041 MJ/m³. K is less than semilocal functionals usually miss by in an insulator, so which direction is easier isn't settled.", "In meV per magnetic atom, the energy along b less that along c is made of +0.0148 from spin–orbit coupling in second variation and +0.0120 from the dipolar fields between the atoms (without a sample's shape). Half the change in each element's spin–orbit energy is Ca +0.0009, Mn +0.0138, O +0.0004. That splits what two elements cause together equally between them, and would add up to the first part if second order were exact.", "Orbital moments are means over a site's atoms, projected on orthogonalised (Löwdin) atomic orbitals, in second variation, and positive where parallel to the atom's spin.", "The dipolar part is summed over the spin density of the run without spin–orbit coupling. It leaves out each atom's field on itself, taking an atom to be all the points that lie nearest to it. With touching spheres as the atoms, it would be +0.0104 meV per magnetic atom, in place of +0.0120.", "In its projected form, r²SCAN sees the spin density only along the direction that is being tested, so a tilt of the spins away from that direction has no exchange field.", "The finest k-mesh has 504 points, with a smearing of 0.05 eV. The directions are compared by their free energies at that smearing. The PAW data and the cutoff, of 594 eV, are the defaults of the DFT code."]}, "run_times": {"this_property": ["r²SCAN single point (16 atoms, 63 k-points, spin-polarised): 16 s on 4 vCPUs (Intel Xeon).", "NumPy and SciPy, dipolar sum over the spin density: 10 s on 4 vCPUs (Intel Xeon).", "r²SCAN single point with force-theorem magnetic anisotropy, continued from the converged state (16 atoms, 63 k-points, 504-point k-mesh for the non-self-consistent bands, spin-polarised): 3.2 min on 4 vCPUs (Intel Xeon).", "Together these used 15 vCPU-minutes."]}}